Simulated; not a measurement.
{"material": "Fm-3m TbTe(100) on Fm-3m ThP(100)", "family": "joints between two conductors", "design": {"substrate": "ThP", "film": "TbTe", "fit": 1}, "method": "One abrupt interface between two stoichiometric slabs in vacuum, at 0 K, with the film strained to the substrate. Indices are on the axes of each space group's standard setting. Each crystal was relaxed beforehand in r²SCAN+rVV10 in VASP. The learned potential PET-MAD ranked its faces and endings, and with D3 chose the arrangement, and but for magnetic metals and some other magnets set the film's thinning and inner displacements and each slab's far face, which DFT holds as they are. r²SCAN+rVV10 in our DFT code (PAW, 480 eV, dipole correction) relaxed up to 6 Å on each side of the interface, and the same atoms of each slab alone, for up to three pairs of endings. The values are those of the pair with the highest work of separation less the cost of its two cuts, which is the potential's less what the bare slabs gain in DFT.", "check_against_measurements": {"summary": "The works were compared with published values for 30 pairs. The 6 pairs of solid elements, whose values rest on estimated surface energies, were 0.27 J/m² off (root mean square), but the 24 of a metal on a carbide, nitride or boride, mostly measured as liquid drops and then raised by 28% (the median by which the solid metals' calculated surface energies exceed their liquids' measured surface tensions), were 1.3 J/m² too high on average, and their differences hardly beat predicting none (1.15 against 1.26 J/m²). The work functions of 41 faces, nearly all of elements, were 0.31 eV off, and 0.11 eV too low on average. Works between other compounds, and the distance, are unchecked. About a fifth of the library was added after this comparison: most of its magnets, ordered alloys and semimetals, every crystal of over 24 atoms, and those with Pr, Nd or a noble gas.", "properties": {"work of separation": {"bar": "missed, with an error in a change of 1.18 J/m², against a bar of 0.45 and 1.44 for predicting no change", "least_change_taken_as_resolved": "1.45 J/m²"}, "contact potential": {"bar": "missed, with an error in a change of 0.41 eV, against a bar of 0.30 and 0.82 for predicting no change", "least_change_taken_as_resolved": "0.45 eV"}}}, "known_limit": "Where our DFT code holds a lanthanide's 4f shell in the core, it uses pslibrary's PAW files with an added f projector. That projector was set by agreement with VASP, so a repeat in VASP isn't wholly independent.", "warnings": ["The 4f electrons of Tb are held in the core, as for a trivalent atom, by pslibrary's PAW files with an added f projector that was set by agreement with VASP.", "Nothing tests how far the two crystals would react in time, or whether this interface could be grown. Other faces, endings or oxygen contents can give very different values."], "substrate": {"formula": "ThP", "space_group": "Fm-3m", "lattice_lengths_A": [5.854, 5.854, 5.854], "face": "(100)", "cells_in_the_ending": 1, "outer_planes_before_relaxing": "ThP, ThP at 2.9 Å", "on_the_relaxed_bare_face": "each element's outermost atom lies at a depth of 0.0 Å for P and 0.2 Å for Th", "bare_work_function_eV": 2.89}, "film": {"formula": "TbTe", "space_group": "Fm-3m", "lattice_lengths_A": [6.145, 6.145, 6.145], "face": "(100)", "cells_in_the_ending": 1, "outer_planes_before_relaxing": "TbTe, TbTe at 3.1 Å", "on_the_relaxed_bare_face": "each element's outermost atom lies at a depth of 0.0 Å for Te and 0.7 Å for Tb", "note": "The lattice lengths are the unstrained crystal's, and the bare levels the strained film's.", "bare_work_function_eV": 3.26}, "fit": "8 cells of TbTe(100) on 9 of ThP(100), with [010] along [011], in 154.2 Å² and 136 atoms; the film is strained by +1.1% and +1.1% in the plane and +0.0% along its normal", "values": {"work_of_separation_J_per_m2": 0.78, "shortest_distance_across_A": 2.81, "contact_potential_eV": 0.37}, "standard_errors": {}, "definitions": {"work_of_separation_J_per_m2": "The energy to part the interface into two relaxed slabs, with the film still strained.", "shortest_distance_across_A": "The shortest distance between an atom of the substrate and one of the film.", "contact_potential_eV": "The film's work function less the substrate's, on the bare faces that join."}, "search": ["the learned potential PET-MAD, with D3's dispersion, relaxed 32 placings, and has a work of separation of 0.67 J/m² for this one", "ThP ends, before relaxing and in one cell of its face, in ThP, ThP at 2.9 Å", "TbTe ends, before relaxing and in one cell of its face, in TbTe, TbTe at 3.1 Å", "the potential has no spin, and was given Y in place of Tb"], "other_endings": [], "bonding": "shortest distance across 2.81 Å (Tb–P, the film's atom first); contacts within 1.17 times their covalent radii and 0.7 Å of both atoms' shortest: Tb–P 3.2 per nm² at 2.81–3.35 Å, Te–Th 7.8 per nm² at 3.29–3.98 Å, Tb–Th 5.2 per nm² at 3.62–3.93 Å", "structure": {"cell_A": [[12.419, 0.0, 0.0], [0.0, 12.419, 0.0], [0.0, 0.0, 34.56]], "symbols": "Th P Th P Th P Th P Th P Th P Th P Th P Th P Th P Th P Th P Th P Th P Th P Th P Th P Th P Th P Th P Th P Th P Th P Th P Th P Th P Th P Th P Th P Th P Th P Th P Th P Th P Th P Th P Tb Te Tb Te Tb Te Tb Te Tb Te Tb Te Tb Te Tb Te Tb Te Tb Te Tb Te Tb Te Tb Te Tb Te Tb Te Tb Te Tb Te Tb Te Tb Te Tb Te Tb Te Tb Te Tb Te Tb Te Tb Te Tb Te Tb Te Tb Te Tb Te Tb Te Tb Te Tb Te", "substrate_atoms": 72, "positions_from_the_learned_potential_A": [[2.08, 2.07, 6.78], [0.01, 12.42, 6.57], [0.0, 0.0, 9.57], [2.07, 2.07, 9.56], [2.08, 2.08, 12.48], [0.0, 12.42, 12.47], [12.41, 0.01, 15.24], [2.12, 2.12, 15.51], [2.08, 6.21, 6.78], [0.01, 4.14, 6.57], [0.0, 4.14, 9.57], [2.07, 6.21, 9.56], [2.06, 6.21, 12.44], [12.42, 4.14, 12.46], [12.42, 4.08, 15.29], [1.99, 6.21, 15.36], [2.08, 10.35, 6.78], [0.01, 8.28, 6.57], [0.0, 8.28, 9.57], [2.07, 10.35, 9.56], [2.08, 10.34, 12.48], [12.42, 8.28, 12.46], [12.42, 8.33, 15.29], [2.11, 10.29, 15.51], [6.22, 2.07, 6.78], [4.15, 12.42, 6.57], [4.14, 0.0, 9.57], [6.21, 2.07, 9.56], [6.21, 2.07, 12.45], [4.13, 12.42, 12.46], [4.07, 12.41, 15.29], [6.21, 1.98, 15.37], [6.22, 6.21, 6.78], [4.15, 4.14, 6.57], [4.14, 4.14, 9.57], [6.21, 6.21, 9.56], [6.21, 6.21, 12.5], [4.14, 4.14, 12.49], [4.18, 4.18, 15.33], [6.21, 6.21, 15.5], [6.22, 10.35, 6.78], [4.15, 8.28, 6.57], [4.14, 8.28, 9.57], [6.21, 10.35, 9.56], [6.21, 10.36, 12.45], [4.14, 8.28, 12.49], [4.18, 8.24, 15.32], [6.21, 10.43, 15.38], [10.36, 2.07, 6.78], [8.29, 12.42, 6.57], [8.28, 0.0, 9.57], [10.35, 2.07, 9.56], [10.34, 2.08, 12.49], [8.28, 0.0, 12.46], [8.33, 12.42, 15.28], [10.29, 2.12, 15.51], [10.36, 6.21, 6.78], [8.29, 4.14, 6.57], [8.28, 4.14, 9.57], [10.35, 6.21, 9.56], [10.36, 6.21, 12.45], [8.28, 4.14, 12.49], [8.23, 4.18, 15.33], [10.43, 6.21, 15.37], [10.36, 10.35, 6.78], [8.29, 8.28, 6.57], [8.28, 8.28, 9.57], [10.35, 10.35, 9.56], [10.34, 10.34, 12.48], [8.28, 8.28, 12.49], [8.24, 8.24, 15.32], [10.3, 10.3, 15.5], [9.27, 6.16, 27.4], [9.27, 9.27, 27.99], [9.28, 9.26, 24.88], [9.28, 6.16, 24.48], [9.29, 6.16, 21.42], [9.29, 9.26, 21.62], [9.4, 9.37, 18.5], [9.24, 6.16, 18.42], [3.06, 6.16, 27.4], [3.06, 9.27, 27.99], [3.07, 9.26, 24.88], [3.07, 6.16, 24.48], [3.11, 6.15, 21.42], [3.09, 9.26, 21.61], [2.98, 9.38, 18.47], [3.14, 6.16, 18.42], [6.17, 3.06, 27.4], [6.17, 6.16, 27.99], [6.18, 6.16, 24.88], [6.18, 3.05, 24.48], [6.19, 3.08, 21.42], [6.2, 6.17, 21.59], [6.19, 6.19, 18.32], [6.2, 3.14, 18.43], [9.27, 12.37, 27.4], [9.27, 3.06, 27.99], [9.28, 3.05, 24.88], [9.28, 12.37, 24.48], [9.33, 12.36, 21.42], [9.29, 3.06, 21.61], [9.41, 2.95, 18.46], [9.3, 12.37, 18.45], [12.38, 3.06, 27.4], [12.38, 6.16, 27.99], [12.39, 6.16, 24.88], [12.39, 3.05, 24.48], [12.4, 3.04, 21.43], [12.41, 6.17, 21.55], [12.4, 6.17, 18.36], [12.4, 3.07, 18.46], [3.06, 12.37, 27.4], [3.06, 3.06, 27.99], [3.07, 3.05, 24.88], [3.07, 12.37, 24.48], [3.08, 12.37, 21.43], [3.1, 3.06, 21.6], [2.98, 2.95, 18.44], [3.11, 12.38, 18.46], [6.17, 9.27, 27.4], [6.17, 12.37, 27.99], [6.18, 12.37, 24.88], [6.18, 9.26, 24.48], [6.19, 9.26, 21.42], [6.2, 12.38, 21.54], [6.2, 12.39, 18.33], [6.2, 9.23, 18.42], [12.38, 9.27, 27.4], [12.38, 12.37, 27.99], [12.39, 12.37, 24.88], [12.39, 9.26, 24.48], [12.4, 9.3, 21.43], [12.41, 12.38, 21.84], [12.41, 12.37, 18.93], [12.4, 9.26, 18.46]], "relaxed_positions_A": [[2.08, 2.07, 6.78], [0.01, 12.42, 6.57], [0.0, 0.0, 9.57], [2.07, 2.07, 9.56], [2.07, 2.07, 12.49], [0.0, 12.42, 12.5], [12.43, 0.04, 15.28], [2.13, 2.14, 15.51], [2.08, 6.21, 6.78], [0.01, 4.14, 6.57], [0.0, 4.14, 9.57], [2.07, 6.21, 9.56], [2.07, 6.22, 12.42], [12.42, 4.15, 12.49], [12.43, 4.12, 15.35], [2.03, 6.22, 15.29], [2.08, 10.35, 6.78], [0.01, 8.28, 6.57], [0.0, 8.28, 9.57], [2.07, 10.35, 9.56], [2.07, 10.36, 12.49], [12.42, 8.28, 12.49], [12.42, 8.32, 15.36], [2.12, 10.31, 15.51], [6.22, 2.07, 6.78], [4.15, 12.42, 6.57], [4.14, 0.0, 9.57], [6.21, 2.07, 9.56], [6.21, 2.08, 12.42], [4.15, 12.43, 12.49], [4.1, 12.43, 15.35], [6.22, 2.04, 15.29], [6.22, 6.21, 6.78], [4.15, 4.14, 6.57], [4.14, 4.14, 9.57], [6.21, 6.21, 9.56], [6.21, 6.22, 12.52], [4.13, 4.13, 12.49], [4.19, 4.2, 15.32], [6.21, 6.22, 15.51], [6.22, 10.35, 6.78], [4.15, 8.28, 6.57], [4.14, 8.28, 9.57], [6.21, 10.35, 9.56], [6.21, 10.36, 12.43], [4.13, 8.3, 12.49], [4.19, 8.25, 15.32], [6.21, 10.43, 15.33], [10.36, 2.07, 6.78], [8.29, 12.42, 6.57], [8.28, 0.0, 9.57], [10.35, 2.07, 9.56], [10.36, 2.07, 12.49], [8.28, 0.01, 12.49], [8.32, 12.43, 15.35], [10.3, 2.14, 15.51], [10.36, 6.21, 6.78], [8.29, 4.14, 6.57], [8.28, 4.14, 9.57], [10.35, 6.21, 9.56], [10.35, 6.22, 12.42], [8.3, 4.13, 12.49], [8.24, 4.2, 15.32], [10.4, 6.22, 15.31], [10.36, 10.35, 6.78], [8.29, 8.28, 6.57], [8.28, 8.28, 9.57], [10.35, 10.35, 9.56], [10.36, 10.36, 12.49], [8.3, 8.3, 12.49], [8.24, 8.25, 15.32], [10.31, 10.31, 15.5], [9.29, 6.14, 27.52], [9.29, 9.25, 28.11], [9.3, 9.24, 25.0], [9.3, 6.14, 24.6], [9.3, 6.14, 21.52], [9.29, 9.24, 21.73], [9.39, 9.34, 18.58], [9.26, 6.12, 18.5], [3.08, 6.14, 27.52], [3.08, 9.25, 28.11], [3.09, 9.24, 25.0], [3.09, 6.14, 24.6], [3.08, 6.14, 21.53], [3.08, 9.24, 21.72], [2.98, 9.34, 18.55], [3.1, 6.12, 18.5], [6.18, 3.04, 27.52], [6.19, 6.14, 28.11], [6.2, 6.14, 25.0], [6.19, 3.04, 24.6], [6.19, 3.04, 21.54], [6.19, 6.14, 21.68], [6.18, 6.13, 18.32], [6.18, 3.04, 18.52], [9.29, 12.35, 27.52], [9.29, 3.04, 28.11], [9.3, 3.03, 25.0], [9.3, 12.35, 24.6], [9.3, 12.34, 21.53], [9.3, 3.03, 21.71], [9.39, 2.93, 18.51], [9.28, 12.34, 18.53], [12.39, 3.04, 27.52], [12.39, 6.14, 28.11], [12.4, 6.14, 25.0], [12.4, 3.04, 24.6], [12.4, 3.03, 21.52], [12.4, 6.14, 21.77], [12.38, 6.1, 18.7], [12.4, 3.0, 18.52], [3.08, 12.35, 27.52], [3.08, 3.04, 28.11], [3.09, 3.03, 25.0], [3.09, 12.35, 24.6], [3.07, 12.34, 21.53], [3.08, 3.03, 21.7], [2.98, 2.93, 18.49], [3.09, 12.34, 18.53], [6.18, 9.25, 27.52], [6.19, 12.35, 28.11], [6.2, 12.35, 25.0], [6.19, 9.24, 24.6], [6.19, 9.24, 21.52], [6.19, 12.35, 21.74], [6.19, 12.31, 18.65], [6.18, 9.19, 18.5], [12.39, 9.25, 27.52], [12.39, 12.35, 28.11], [12.4, 12.35, 25.0], [12.4, 9.24, 24.6], [12.4, 9.25, 21.53], [12.4, 12.36, 21.89], [12.39, 12.27, 18.96], [12.4, 9.18, 18.54]], "largest_force_eV_per_A": 0.038}, "run_times": ["structure search with the learned potential PET-MAD and D3 (136 atoms): 133 s on 16 vCPUs (AMD EPYC).", "r²SCAN+rVV10 relaxation of a slab in our DFT code, 3 runs (64 to 136 atoms): 61 to 796 s each on 16 vCPUs (AMD EPYC).", "r²SCAN+rVV10 single point of a slab in our DFT code (136 atoms): 263 s on 60 vCPUs (AMD EPYC).", "r²SCAN+rVV10 single point of a slab in our DFT code, 2 runs (64 to 72 atoms): 147 to 164 s each on 16 vCPUs (AMD EPYC)."]}